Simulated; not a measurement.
{"formula": "KSb5S8", "space_group": "Pc", "property": "relaxed structure and ground state", "method": {"name": "rVV10", "program": "VASP 6.6.1", "in_general": "The crystal is relaxed with density functional theory in VASP, a plane-wave PAW code, using rVV10, a nonlocal van der Waals functional, with spin. DFT starts from a learned potential's guess (PET-MAD or PET-OMat) where that lies near the starting structure, and from the starting structure too where the guess goes far. A few collinear magnetic orders are tried wherever a moment survives, and the relaxation keeps the starting symmetry unless such an order lowers it. All this is at 0 K, for perfectly ordered crystals, without zero-point energy, spin–orbit coupling or a Hubbard U. VASP gives the energies, forces and stresses, and our own optimiser moves the atoms and the cell, with the stress corrected for the finite cutoff."}, "values": {"volume_Å3_per_atom": 26.67, "density_g_per_cm3": 4.02, "formation_energy_eV_per_atom": -0.455, "band_gap_eV": 1.4, "least_direct_gap_eV": 1.46, "magnetic_order": "none"}, "structure": {"cell": {"a": 8.369, "b": 19.65, "c": 12.159, "beta": 131.68}, "sites": [["K", "2a", 0, 0.0499, 0], ["K", "2a", 0.0748, 0.4437, 0.2599], ["Sb", "2a", 0.0678, 0.1309, 0.735], ["Sb", "2a", 0.2666, 0.2616, 0.2509], ["Sb", "2a", 0.2798, 0.2265, 0.5546], ["Sb", "2a", 0.4483, 0.369, 0.0526], ["Sb", "2a", 0.4983, 0.0457, 0.4712], ["Sb", "2a", 0.502, 0.4563, 0.7126], ["Sb", "2a", 0.6749, 0.1492, 0.2905], ["Sb", "2a", 0.6879, 0.212, -0.0003], ["Sb", "2a", 0.8729, 0.2886, 0.8056], ["Sb", "2a", 0.9161, 0.3531, 0.5253], ["S", "2a", 0.049, 0.1578, 0.2167], ["S", "2a", 0.061, 0.4012, 0.846], ["S", "2a", 0.0837, 0.1086, 0.5391], ["S", "2a", 0.0961, 0.4624, 0.5419], ["S", "2a", 0.256, 0.2778, 0.7316], ["S", "2a", 0.2958, 0.2233, 0.0719], ["S", "2a", 0.4326, 0.0833, 0.9608], ["S", "2a", 0.4765, 0.4022, 0.2631], ["S", "2a", 0.5101, 0.3425, 0.5916], ["S", "2a", 0.514, 0.0341, 0.275], ["S", "2a", 0.5544, 0.4915, 0.0484], ["S", "2a", 0.6401, 0.1972, 0.4666], ["S", "2a", 0.6606, 0.1644, 0.8003], ["S", "2a", 0.8602, 0.3241, 0.0021], ["S", "2a", 0.8849, 0.0176, 0.6916], ["S", "2a", 0.9124, 0.2938, 0.3405]], "relaxed_in": "rVV10", "starting_structure": "a calculated one from the Materials Project", "before_relaxation": {"space_group": "Pc", "cell": {"a": 8.375, "b": 19.658, "c": 12.339, "beta": 131.91}, "sites": [["K", "2a", 0, 0.0506, 0], ["K", "2a", 0.0701, 0.4425, 0.2672], ["Sb", "2a", 0.0694, 0.1277, 0.739], ["Sb", "2a", 0.2727, 0.2591, 0.261], ["Sb", "2a", 0.2852, 0.2284, 0.5671], ["Sb", "2a", 0.4382, 0.3729, 0.059], ["Sb", "2a", 0.4984, 0.0451, 0.4709], ["Sb", "2a", 0.4991, 0.4591, 0.72], ["Sb", "2a", 0.6744, 0.1516, 0.2994], ["Sb", "2a", 0.695, 0.2163, 0.0095], ["Sb", "2a", 0.8708, 0.2893, 0.8156], ["Sb", "2a", 0.9265, 0.3507, 0.5367], ["S", "2a", 0.0456, 0.1606, 0.2173], ["S", "2a", 0.0553, 0.4003, 0.8542], ["S", "2a", 0.0817, 0.1117, 0.5479], ["S", "2a", 0.1004, 0.459, 0.5546], ["S", "2a", 0.2536, 0.2793, 0.734], ["S", "2a", 0.3062, 0.2233, 0.0896], ["S", "2a", 0.4256, 0.0807, 0.9591], ["S", "2a", 0.4696, 0.4059, 0.2628], ["S", "2a", 0.5157, 0.341, 0.6089], ["S", "2a", 0.5184, 0.037, 0.2827], ["S", "2a", 0.5389, 0.4934, 0.0532], ["S", "2a", 0.6364, 0.1969, 0.4676], ["S", "2a", 0.6543, 0.1684, 0.8114], ["S", "2a", 0.8676, 0.3228, 0.0107], ["S", "2a", 0.8795, 0.0176, 0.6876], ["S", "2a", 0.9205, 0.2935, 0.3573]]}}, "notes_on_the_results": {"notes": ["Relaxed KSb₅S₈: space group Pc, 56 atoms in the primitive cell, 26.67 Å³ per atom, 4.02 g/cm³", "Neighbours: K1 has 9 S (7 at 3.14 to 3.46 and 2 at 3.95 to 4.01 Å) and 1 Sb at 3.96 Å [1 more S at 4.49 Å]. K2 has 9 S at 3.25 to 3.74 Å. Sb1 and Sb8 have 5 S (3 at 2.46 to 2.62 and 2 at 3.10 to 3.30 Å) [1 more S at 3.60 to 3.65 Å]. Sb2 has 5 S at 2.46 to 3.22 Å [1 more S at 3.55 Å]. Sb3 has 5 S at 2.50 to 2.82 Å [SbS₅ square pyramid]. Sb4, Sb5 and Sb10 have 4 S (3 at 2.49 to 2.66 and 1 at 3.01 to 3.22 Å) [SbS₄, with angles of 79 to 174°; more S from 3.36 Å]. Sb6 has 4 S at 2.53 to 2.89 Å [SbS₄, all to one side, with angles of 80 to 161°]. Sb7 has 6 S (4 at 2.53 to 2.84 and 2 at 3.29 to 3.32 Å) [1 more S at 3.79 Å]. Sb9 has 5 S (3 at 2.56 to 2.57 and 2 at 2.99 to 3.07 Å) [1 more S at 3.65 Å]. S1 and S2 have 2 Sb at 2.53 to 2.58 Å (93 to 101° apart) and 1 K at 3.19 to 3.25 Å. S3 and S14 have 3 Sb at 2.51 to 2.92 Å and 1 K at 3.16 to 3.33 Å. S4, S10, S11 and S15 have 2 Sb at 2.49 to 2.58 Å (97 to 115° apart) and 2 K at 3.25 to 3.46 Å. S5, S7 and S12 have 4 Sb (2 at 2.50 to 2.71 and 2 at 3.10 to 3.32 Å, the nearest two 93 to 118° apart). S6 has 4 Sb (1 at 2.46 and 3 at 2.84 to 3.21 Å) and 1 K at 3.95 Å. S8 has 4 Sb (1 at 2.50 and 3 at 2.89 to 3.22 Å) and 1 K at 3.43 Å. S9 has 3 Sb (1 at 2.57, 1 at 2.70 and 1 at 2.82 Å) and 1 K at 3.74 Å. S13 has 3 Sb (1 at 2.46, 1 at 2.81 and 1 at 2.99 Å) and 1 K at 3.14 Å. S16 has 5 Sb (2 at 2.51 to 2.71 and 3 at 3.29 to 3.60 Å, the nearest two 92° apart) and 1 K at 3.64 Å. The shortest Sb–Sb distance is 3.69 Å and K–Sb 3.95 Å.", "DFT ends in this structure both from the starting structure and from a learned potential's guess.", "Formation energy: −0.455 eV per atom, from bcc K (space group Im-3m), rhombohedral Sb (space group R-3m) and orthorhombic S₈ (space group Fddd).", "Magnetism: no moments survive from a start with parallel spins.", "Band gap (rVV10): 1.40 eV, indirect, from a point near k = (0.21, 0.03, 0.23) to a point near k = (0.43, 0, −0.47). The least direct gap is 1.46 eV, at a point near k = (0.21, 0.03, 0.15). Here k is in the reciprocal axes of the conventional cell."]}, "run_times": {"this_calculation": ["The learned potential PET-MAD, first guess at the structure, which DFT may not use (56 atoms): 15 s on 4 vCPUs (Intel Xeon).", "VASP, rVV10 single point, 3 runs (56 atoms): from 9.5 min (4 k-points, spin-polarised, light settings) to 25 min (16 k-points) on 32 vCPUs (AMD EPYC), summing to 57 min.", "The learned potential PET-OMat, finite-difference Hessian to precondition DFT's relaxation, 2 runs (56 atoms): 34 to 35 s each on 4 vCPUs (AMD EPYC).", "VASP, rVV10 relaxation, 2 runs (56 atoms, 4 k-points): 28 min (5 steps) and 61 min (9 steps) on 32 vCPUs.", "VASP, rVV10 single point with band energies (56 atoms, 8 k-points, bands at 151 k-points): 7.2 h on 32 vCPUs (Intel Xeon).", "Together these used 308 vCPU-hours."]}}